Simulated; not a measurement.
{"formula": "GdV6Sn6", "space_group": "P6/mmm", "property": "magnetic ground state among collinear orders", "method": {"name": "r²SCAN", "program": "dft", "known_error": "On metals of V to Ni other than oxides and halides in our tests, it told rightly whether a magnet has a net moment or is an antiferromagnet in 82 of 96, made strong magnets' net moments 14% too large on average, and gave moments to 13 of 22 that have no magnetic order. Its competing phases and elements may have used one too. Put on one zero, their energies agreed within 0.13 meV per atom in nine of ten, but about one magnetic run in fifty ended in another state."}, "notes": ["The moments are spins alone, and a site's is that within a sphere whose radius is about 0.4 of its atom's shortest bond.", "The values with spin–orbit coupling rest on a further run, with no atom moved and the spins started along c. All the others leave it out.", "The polarisation is averaged over about 0.1 eV.", "Moments that are too large can reverse the polarisation's sign, as they do in iron.", "In our tests r²SCAN made most magnetic metals' net moments too large, a few by over half. A weak moment can be several times too large, and even a large one may not be real.", "r²SCAN's large moments on V made several metals' volumes over 5% too large in our tests."], "caution": "Some of these results are doubtful; see the notes after them.", "values": {"magnetic_order": "ferrimagnetic", "kind_of_order_is_decided_in_this_method": true, "net_moment_μB_per_formula_unit": 4.88, "magnetisation_T": 0.23, "site_moments_μB": {"Gd": 7.17, "V": [1.78, -1.5]}, "spin_polarisation_at_fermi_level_percent": 15, "with_spin_orbit": {"sizes_of_spin_moments_μB": {"Gd": 7.14, "V": {"from": 1.48, "to": 1.77}}, "net_spin_moment_μB_per_formula_unit": 4.96}, "without_it_on_the_same_k_points": {"sizes_of_spin_moments_μB": {"Gd": 7.17, "V": {"from": 1.48, "to": 1.77}}, "net_spin_moment_μB_per_formula_unit": 4.99}, "list_of_orders": [{"order": "the ground state's order (spins opposed in 2/3 of the V–V pairs at 2.79 Å, none at 4.58 Å, 2/3 at 4.83 Å and none of the Gd–Gd pairs at 5.58 Å)", "energy_meV_per_magnetic_atom": -77}, {"order": "spins opposed in 2/3 of the V–V pairs at 2.79 Å, none at 4.58 Å, 2/3 at 4.83 Å and 2/3 of the Gd–Gd pairs at 5.58 Å", "energy_meV_per_magnetic_atom": -72}, {"order": "spins opposed in 2/3 of the V–V pairs at 2.79 Å, none at 4.58 Å, 1/3 at 4.83 Å and 2/3 of the Gd–Gd pairs at 5.58 Å", "energy_meV_per_magnetic_atom": -59}, {"order": "parallel spins (0.1 μB on V)", "energy_meV_per_magnetic_atom": 0}]}, "measured": ["Measured: saturation moment per atom 0.5385 μB (MgFe6Ge6-type hexagonal, single crystal, in a saturating field, 2 K, isothermal magnetisation)."], "structure": {"cell": {"a": 5.578, "c": 9.249}, "sites": [["Gd", "1a", 0, 0, 0], ["V", "6i", 0.5, 0, 0.2479], ["Sn", "2c", "1/3", "2/3", 0], ["Sn", "2d", "1/3", "2/3", 0.5], ["Sn", "2e", 0, 0, 0.3356]], "relaxed_in": "r²SCAN", "starting_structure": "a calculated one from the Open Quantum Materials Database"}, "ground_state": {"method": "r²SCAN", "program": "dft", "energy_above_hull_meV_per_atom": 0}, "notes_on_the_results": {"notes": ["By their coarse meshes of k-points, the list's energies can be several meV off.", "V spins are opposed in 2/3 of the V–V pairs at 2.79 Å.", "This is the lowest state found from 14 collinear starts. The list's distances and energies, per Gd or V atom, are from rougher runs with fewer k-points, on one structure close to the final one. With the two compared states relaxed and with the full k-points, this state lies 56 meV per Gd or V atom below parallel spins. The list leaves out further states, from −34 up.", "In its magnetic order, a distortion strains the crystal by up to 0.6%, which is averaged out in the structure that is given."]}}